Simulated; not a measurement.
{"formula": "Ca2Pd3AgAs4", "space_group": "P-4m2", "property": "relaxed structure and formation energy", "method": {"name": "r²SCAN", "program": "dft", "known_error": "On compounds other than oxides and halides in our tests, it missed measured formation enthalpies by 0.06 eV per atom and volumes by 1.6% on average. Its competing phases and elements may have used any of our builds. Put on one zero, their energies agreed within 0.13 meV per atom in nine of ten, but about one magnetic run in fifty ended in another state."}, "notes": ["A learned potential took the relaxation's first steps, and DFT finished it. No distortion of lower symmetry was looked for, except any that an order of spins or orbitals brings, so the crystal may be unstable against one.", "The hull is built from a list of measured and predicted phases of these elements, in the same method. Most of those were relaxed by a learned potential and then loosely by DFT, which in a few left the potential's cell as it was.", "In our tests the cohesive energies of 22 transition metals missed by 0.4 eV per atom on average, and a compound carries its elements' errors in proportion.", "The states at the Fermi level are averaged over about 0.1 eV.", "A label such as Pd1 counts that element's sites, in the structure's order.", "Our list of phases has no other structure of this formula, so none was compared."], "values": {"formation_energy_eV_per_atom": -0.7, "energy_above_hull_meV_per_atom": 59, "cohesive_energy_eV_per_atom": 3.78, "band_gap_eV": 0.0, "states_at_fermi_level_per_eV_per_atom": 0.27, "unenhanced_sommerfeld_coefficient_mJ_per_K2_per_mol_of_atoms": 0.64, "density_g_per_cm3": 6.84, "volume_Å3_per_atom": 19.59, "magnetic_order": "none", "dimensions_of_bonding": 3, "is_polar": false, "nearest_neighbours_Å": {"Pd–As": 2.44, "Ag–As": 2.63, "Ca–As": 3.27}, "neighbours": {"Ca": "8 As (4 at 3.27 and 4 at 3.37 Å), 6 Pd (4 at 3.35 and 2 at 3.39 Å) and 2 Ag at 3.39 Å", "Pd1": "4 As at 2.63 Å, 4 Ag at 3.08 Å and 4 Ca at 3.39 Å [PdAs₄ tetrahedron]", "Pd2": "5 As (1 at 2.44 and 4 at 2.51 Å) [distorted PdAs₅ square pyramid]", "Ag": "4 As at 2.63 Å, 4 Pd at 3.08 Å and 4 Ca at 3.39 Å [AgAs₄ tetrahedron]", "As1 and As2": "4 Pd at 2.51 Å and 4 Ca at 3.37 Å", "As3": "3 Pd (1 at 2.44 and 2 at 2.63 Å), 2 Ag at 2.63 Å and 4 Ca at 3.27 Å"}, "shortest_distances_of_other_pairs_Å": {"Pd–Pd": 3.97}, "lowest_mixture_of_other_formulas": [{"formula": "CaPd3As2", "space_group": "C2/m", "share_of_atoms": 0.36, "formation_energy_eV_per_atom": -0.775, "structure_is_from": "Alexandria"}, {"formula": "CaAgAs", "space_group": "P-62m", "share_of_atoms": 0.3, "formation_energy_eV_per_atom": -0.902, "structure_is_from": "the Materials Project"}, {"formula": "PdAs2", "space_group": "Pa-3", "share_of_atoms": 0.18, "formation_energy_eV_per_atom": -0.345, "structure_is_from": "the Materials Project"}, {"formula": "Ca2Pd3As3", "space_group": "Immm", "share_of_atoms": 0.16, "formation_energy_eV_per_atom": -0.917, "structure_is_by_analogy": true}], "energy_above_that_mixture_meV_per_atom": 59}, "structure": {"cell": {"a": 4.351, "c": 10.352}, "sites": [["Ca", "2g", 0, 0.5, 0.2515], ["Pd", "1a", 0, 0, 0], ["Pd", "2g", 0, 0.5, 0.6213], ["Ag", "1b", 0.5, 0.5, 0], ["As", "1c", 0.5, 0.5, 0.5], ["As", "1d", 0, 0, 0.5], ["As", "2g", 0, 0.5, 0.8569]], "relaxed_in": "r²SCAN", "before_relaxation": {"source": "a calculated one from the Alexandria database", "space_group": "P-4m2", "cell": {"a": 4.337, "c": 10.651}, "sites": [["Ca", "2g", 0, 0.5, 0.2471], ["Pd", "1a", 0, 0, 0], ["Pd", "2g", 0, 0.5, 0.6264], ["Ag", "1b", 0.5, 0.5, 0], ["As", "1c", 0.5, 0.5, 0.5], ["As", "1d", 0, 0, 0.5], ["As", "2g", 0, 0.5, 0.8569]]}}, "notes_on_the_results": {"notes": ["Through its 8 As, Ca shares faces with 4 Ca and 5 Pd, edges with 4 Ca, 2 Pd and 2 Ag, and corners with 4 Ca, 8 Pd and 4 Ag. Through its 4 As, Pd1 shares edges with 4 Ca and 4 Ag, and corners with 8 Ca and 8 Pd (Pd–As–Pd 111 to 124°). Through its 5 As, Pd2 shares faces with 5 Ca, edges with 4 Pd, and corners with 4 Ca, 6 Pd (Pd–As–Pd 120 to 124°) and 2 Ag. Through its 4 As, Ag shares edges with 4 Ca and 4 Pd, and corners with 8 Ca, 4 Pd and 4 Ag (Ag–As–Ag 111°).", "The formation energy is relative to fcc Ca, fcc Pd (ferromagnetic in r²SCAN, unlike the real metal; the moments lower that metal by about 10 meV per Pd atom), fcc Ag and black As (not its usual form).", "No lower state came from starting with parallel or opposed spins."]}, "run_times": {"relaxation_and_ground_state": ["The learned potential PET-MAD, first guess at the structure, which DFT may not use (10 atoms): 16 s on 4 vCPUs (AMD EPYC).", "r²SCAN single point, 9 runs (10 atoms): from 9 s (192 k-points, light settings) to 25 s (432 k-points) on 4 vCPUs (AMD EPYC), summing to 2.6 min.", "r²SCAN single point, 3 runs (20 atoms, spin-polarised, light settings): from 18 s (100 k-points) to 30 s (128 k-points) on 16 vCPUs (AMD EPYC), summing to 68 s.", "r²SCAN relaxation (10 atoms, 196 k-points, 6 steps): 33 s on 4 vCPUs (AMD EPYC).", "r²SCAN single point with band energies (10 atoms, 256 k-points, bands at 115 k-points): 14 s on 16 vCPUs (AMD EPYC).", "Together these used 36 vCPU-minutes."]}}